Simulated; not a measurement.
{"series": "The ions of GeH₄₋ₙMeₙ, in the gas", "what_changes": "the number of H ligands that Me replaces, n", "about": "These values are gathered from the members' own records, and the series may have further members that aren't given here. A pair of members is compared in the methods that have both. The methods disagree on it if two put it in opposite orders, each by more than any stated margin, and it's otherwise too close to tell if one is within that margin. Signs are counted likewise. A percentage is null where the mean size is within the margin. Agreement between methods doesn't show that they're right.", "quantities": [{"quantity": "the vertical ionisation energy, in eV", "methods_and_checks": ["Single points in PySCF, in a triple-zeta basis with diffuse functions (quadruple zeta for CCSD(T)), on ωB97X-D3(BJ) structures, with a shared spin–orbit shift and, unless the value is vertical, zero-point energy. A member may never have been made. The check that follows covers only the members that are marked as within it. On 58 measured vertical ionisation energies of main-group molecules (all closed-shell, and mostly halides, hydrides and organics), ωB97M-V is off by a mean of 0.14 eV (1.3%), which passes the limit of 3% that was set beforehand, as do its trends."], "members": [{"member": "GeH4", "note": "It's within the check.", "ωB97M-V": 12.23, "PBE0-D3(BJ)": 12.1, "r²SCAN-D4": 12.01, "B2GP-PLYP-D3(BJ)": 12.3, "CCSD(T)": 12.39}, {"member": "GeH3Me", "ωB97M-V": 11.25, "PBE0-D3(BJ)": 11.14, "r²SCAN-D4": 11.06, "B2GP-PLYP-D3(BJ)": 11.24, "CCSD(T)": 11.33}, {"member": "GeH2Me2", "ωB97M-V": 10.7, "PBE0-D3(BJ)": 10.54, "r²SCAN-D4": 10.44, "B2GP-PLYP-D3(BJ)": 10.68, "CCSD(T)": 10.8}, {"member": "GeHMe3", "ωB97M-V": 10.37, "PBE0-D3(BJ)": 10.17, "r²SCAN-D4": 10.01, "B2GP-PLYP-D3(BJ)": 10.38, "CCSD(T)": 10.5}, {"member": "GeMe4", "ωB97M-V": 10.07, "PBE0-D3(BJ)": 9.83, "r²SCAN-D4": 9.64, "B2GP-PLYP-D3(BJ)": 10.06, "CCSD(T)": 10.24}], "agreement": {"margin": 0.05, "all methods": {"on_each_member's_sign": {"agree": 5, "disagree": 0}, "on_each_pair's_order": {"agree": 10, "disagree": 0}}, "PBE0-D3(BJ) against ωB97M-V": {"on_each_member's_sign": {"agree": 5, "disagree": 0}, "on_each_pair's_order": {"agree": 10, "disagree": 0}, "mean_difference": -0.168, "mean_absolute_difference_as_percent_of_the_mean_size": 1.5, "mean_absolute_difference_in_changes_between_members_as_percent_of_their_mean_size": 6.3}, "r²SCAN-D4 against ωB97M-V": {"on_each_member's_sign": {"agree": 5, "disagree": 0}, "on_each_pair's_order": {"agree": 10, "disagree": 0}, "mean_difference": -0.292, "mean_absolute_difference_as_percent_of_the_mean_size": 2.7, "mean_absolute_difference_in_changes_between_members_as_percent_of_their_mean_size": 11.9}, "B2GP-PLYP-D3(BJ) against ωB97M-V": {"on_each_member's_sign": {"agree": 5, "disagree": 0}, "on_each_pair's_order": {"agree": 10, "disagree": 0}, "mean_difference": 0.008, "mean_absolute_difference_as_percent_of_the_mean_size": 0.2, "mean_absolute_difference_in_changes_between_members_as_percent_of_their_mean_size": 3.8}, "CCSD(T) against ωB97M-V": {"on_each_member's_sign": {"agree": 5, "disagree": 0}, "on_each_pair's_order": {"agree": 10, "disagree": 0}, "mean_difference": 0.128, "mean_absolute_difference_as_percent_of_the_mean_size": 1.2, "mean_absolute_difference_in_changes_between_members_as_percent_of_their_mean_size": 4.6}}}, {"quantity": "the adiabatic ionisation energy, in eV", "methods_and_checks": ["Single points in PySCF, in a triple-zeta basis with diffuse functions (quadruple zeta for CCSD(T)), on ωB97X-D3(BJ) structures, with a shared spin–orbit shift and, unless the value is vertical, zero-point energy. A member may never have been made. Each ion has the lowest form that any start reached. Other isomers weren't searched for, and may lie lower. The check that follows covers only the members that are marked as within it. On 34 measured adiabatic ionisation energies of main-group molecules (mostly small hydrides, halides and alkyls, and none of Ga, In, Sn or Zn), ωB97M-V is off by a mean of 0.16 eV (1.6%), which passes the limit of 3% that was set beforehand, as do its trends."], "members": [{"member": "GeH4", "note": "GeH4⁺ has 1 new H–H contact at a bonding distance (0.78 Å). So this value isn't comparable with an intact ion's.", "ωB97M-V": 10.2, "PBE0-D3(BJ)": 10.22, "r²SCAN-D4": 10.25, "B2GP-PLYP-D3(BJ)": 10.23, "CCSD(T)": 10.39}, {"member": "GeH3Me", "note": "GeH3Me⁺ has 2 stretched or broken Ge–H bonds (2.13, 2.18 Å) and 1 new H–H contact at a bonding distance (0.77 Å). Without the long bonds, its pieces are CH4Ge (Hirshfeld charge +0.80) and H2 (Hirshfeld charge +0.20). So this value isn't comparable with an intact ion's.", "ωB97M-V": 9.62, "PBE0-D3(BJ)": 9.62, "r²SCAN-D4": 9.63, "B2GP-PLYP-D3(BJ)": 9.66, "CCSD(T)": 9.83}, {"member": "GeH2Me2", "ωB97M-V": 9.6, "PBE0-D3(BJ)": 9.52, "r²SCAN-D4": 9.44, "B2GP-PLYP-D3(BJ)": 9.58, "CCSD(T)": 9.72}, {"member": "GeHMe3", "ωB97M-V": 9.27, "PBE0-D3(BJ)": 9.17, "r²SCAN-D4": 9.07, "B2GP-PLYP-D3(BJ)": 9.25, "CCSD(T)": 9.39}, {"member": "GeMe4", "ωB97M-V": 8.99, "PBE0-D3(BJ)": 8.87, "r²SCAN-D4": 8.77, "B2GP-PLYP-D3(BJ)": 8.97, "CCSD(T)": 9.11}], "agreement": {"margin": 0.05, "all methods": {"on_each_member's_sign": {"agree": 5, "disagree": 0}, "on_each_pair's_order": {"agree": 9, "disagree": 0, "too_close_to_tell": 1}}, "PBE0-D3(BJ) against ωB97M-V": {"on_each_member's_sign": {"agree": 5, "disagree": 0}, "on_each_pair's_order": {"agree": 9, "disagree": 0, "too_close_to_tell": 1}, "mean_difference": -0.056, "mean_absolute_difference_as_percent_of_the_mean_size": 0.7, "mean_absolute_difference_in_changes_between_members_as_percent_of_their_mean_size": 13.7}, "r²SCAN-D4 against ωB97M-V": {"on_each_member's_sign": {"agree": 5, "disagree": 0}, "on_each_pair's_order": {"agree": 9, "disagree": 0, "too_close_to_tell": 1}, "mean_difference": -0.104, "mean_absolute_difference_as_percent_of_the_mean_size": 1.3, "mean_absolute_difference_in_changes_between_members_as_percent_of_their_mean_size": 27.1}, "B2GP-PLYP-D3(BJ) against ωB97M-V": {"on_each_member's_sign": {"agree": 5, "disagree": 0}, "on_each_pair's_order": {"agree": 9, "disagree": 0, "too_close_to_tell": 1}, "mean_difference": 0.002, "mean_absolute_difference_as_percent_of_the_mean_size": 0.3, "mean_absolute_difference_in_changes_between_members_as_percent_of_their_mean_size": 6.1}, "CCSD(T) against ωB97M-V": {"on_each_member's_sign": {"agree": 5, "disagree": 0}, "on_each_pair's_order": {"agree": 9, "disagree": 0, "too_close_to_tell": 1}, "mean_difference": 0.152, "mean_absolute_difference_as_percent_of_the_mean_size": 1.6, "mean_absolute_difference_in_changes_between_members_as_percent_of_their_mean_size": 9.0}}}, {"quantity": "the peak of the total cross section for ionisation by electrons, in Å²", "methods_and_checks": ["The binary-encounter-Bethe (BEB) model, on PySCF's Hartree–Fock orbitals with its threshold moved to DFT's ionisation energy, or on G₀W₀'s levels from ωB97X-D3(BJ). Both have core potentials beyond Ne. On 13 measured peak cross sections of main-group molecules (etchants, CO2 and halides of Si, Ga, Ge and Sn), BEB on Hartree–Fock's levels is off by a mean of 1.54 Å² (20.6%), and it misses the limits that were set beforehand (20% in values, 50% in their differences, and 85% of those with the right sign). On those 13, BEB on G₀W₀'s levels is off by 22.7%, and misses the limits too. On 7 more (alcohols, oxides of nitrogen and C2H2), which are too few to judge, the two are off by 12.5% and 20.6%, or 16.1% and 19.5% with a rough value for SiMe4."], "members": [{"member": "GeH4", "BEB on Hartree–Fock's levels": 5.42, "BEB on G₀W₀'s levels": 5.3}, {"member": "GeH3Me", "BEB on Hartree–Fock's levels": 7.57, "BEB on G₀W₀'s levels": 8.04}, {"member": "GeH2Me2", "BEB on Hartree–Fock's levels": 10.1, "BEB on G₀W₀'s levels": 10.9}, {"member": "GeHMe3", "BEB on Hartree–Fock's levels": 12.9, "BEB on G₀W₀'s levels": 13.8}, {"member": "GeMe4", "BEB on Hartree–Fock's levels": 15.8, "BEB on G₀W₀'s levels": 16.8}], "agreement": {"BEB on G₀W₀'s levels against BEB on Hartree–Fock's levels": {"on_each_member's_sign": {"agree": 5, "disagree": 0}, "on_each_pair's_order": {"agree": 10, "disagree": 0}, "mean_difference": 0.61, "mean_absolute_difference_as_percent_of_the_mean_size": 6.4, "mean_absolute_difference_in_changes_between_members_as_percent_of_their_mean_size": 10.2}}}, {"quantity": "the mean static electronic polarisability, in Å³", "methods_and_checks": ["ωB97M-V without its VV10 term, in PySCF, with all electrons in x2c-TZVPPall and diffuse functions. The polarisability is the electronic part alone, from the dipole in small static fields. The check that follows covers only the members that are marked as within it. On 16 measured polarisabilities (of hydrides, halides, three metallocenes and OsO4), ωB97M-V is off by a mean of 0.31 Å³ (3.6%), which passes the limit of 6% that was set beforehand, as do its trends."], "members": [{"member": "GeH4", "ωB97M-V": 5.17}, {"member": "GeH3Me", "ωB97M-V": 7.01}, {"member": "GeH2Me2", "ωB97M-V": 8.81}, {"member": "GeHMe3", "ωB97M-V": 10.6}, {"member": "GeMe4", "ωB97M-V": 12.4}]}]}